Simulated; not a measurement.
{"formula": "LaNi4B", "space_group": "P6/mmm", "property": "Bader charges", "method": {"name": "r²SCAN, with Bader's analysis of the density", "program": "our DFT code", "known_error": "In our tests on over 100 crystals, our DFT code's and VASP's mean charges of an element differed by 0.01 e in the median, and by about 0.3 e at most, in perchlorates, where our DFT code's match a calculation with all the electrons."}, "notes": ["Sites are numbered by element in the order of the structure's list, and are given only where an element's atoms differ by 0.05 e or more.", "A Bader charge is not an oxidation state: in a salt it's usually smaller, and in an alloy it also counts how the atoms share the space.", "Our own script averages the atoms' charges, and gives any maximum of the density on a bond between two like atoms of a non-metal or metalloid to those atoms.", "Electrons between the atoms, as in an electride, count as an atom's unless the density has a maximum there."], "structure": {"cell": {"a": 5.074, "c": 6.931}, "sites": [["La", "1a", 0, 0, 0], ["La", "1b", 0, 0, 0.5], ["Ni", "2c", "1/3", "2/3", 0], ["Ni", "6i", 0.5, 0, 0.2946], ["B", "2d", "1/3", "2/3", 0.5]], "relaxed_in": "r²SCAN", "starting_structure": "a calculated one from the Materials Project"}, "values": {"mean_charges_e": {"La": 1.4, "Ni": -0.26, "B": -0.35}, "charges_of_unlike_sites_e": {"Ni1": -0.31, "Ni2": -0.25}, "mean_basin_volumes_Å3": {"La": 18.8, "Ni": 12.6, "B": 7.9}}, "ground_state": {"method": "r²SCAN", "program": "our DFT code", "energy_above_hull_meV_per_atom": 0, "magnetic_order": "none"}, "run_times": {"this_property": ["Our DFT code, r²SCAN single point with Bader charges (12 atoms, 700 k-points): 37 s on 4 vCPUs (AMD EPYC)."]}}